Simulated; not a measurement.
{"formula": "HfZnGa", "space_group": "C2/m", "property": "optical response and colour of a metal", "method": {"name": "r²SCAN", "program": "dft", "known_error": "In our tests on 21 metals, its reflectance near 633 nm missed the measured one by 4 percentage points in the median, but by 19 to 28 in copper, TiN and AuAl₂, and in an earlier test by 38 in VN."}, "notes": ["The spectrum is that of independent particles, without local fields or spin–orbit coupling. The free electrons' damping isn't calculated, but taken as 0.1 eV. The transitions between bands are smeared by 0.1 eV, and their lifetimes, which would smooth peaks and dips, are left out.", "A reflectance is a flat surface's at normal incidence, and the colour is that of its mirror reflection in daylight. They and ε are means over polarisations. The film is free-standing and has that mean ε, and the sunlight is AM1.5G. The sphere is far smaller than the wavelength, and a value for a range is a mean over photon energy.", "The lowest plasmon is taken as the first energy at which ε₁ rises through zero with an ε₂ under 2, or under 5 if that zero is sharp. The strongest peak of energy loss can lie far higher. Over 8 eV ε₁ often grazes zero, so the plasmon can be many eV wide, and another zero could have counted. Its energy hasn't been tested against measurement."], "values": {"unscreened_plasma_energy_of_free_electrons_eV": 3.92, "least_unscreened_plasma_energy_over_polarisations_eV": 2.99, "polarisation_of_plasmon_and_onset": "in the direction in which the crystal conducts best", "lowest_plasmon_eV": 16.06, "interband_onset_eV": null, "reflectance_percent": {"450 nm": 48, "550 nm": 48, "633 nm": 48, "650 nm": 48}, "permittivity_at_633_nm": {"ε1": 7.0, "ε2": 18}, "interband_ε2": {"0.5 eV": 38, "0.75 eV": 30, "1 eV": 28, "1.25 eV": 22, "1.5 eV": 18, "2 eV": 18, "3 eV": 17, "5 eV": 15}, "colour_CIELAB": {"L*": 75, "a*": 0, "b*": 0, "C*": 0}, "sunlight_absorbed_by_an_opaque_piece_percent": 48, "daylight_through_a_10_nm_film_percent": 24, "width_of_hyperbolic_range_eV": 0.0, "absorption_of_a_small_sphere_in_water_um2_per_um3": {"400 to 700 nm": 12, "700 to 1350 nm": 5.8}, "mean_interband_ε2_from_800_to_2500_nm": 26}, "structure": {"cell": {"a": 9.801, "b": 4.117, "c": 6.453, "beta": 130.15}, "sites": [["Hf", "4i", 0.0435, 0, 0.2964], ["Zn", "4i", 0.3404, 0, 0.887], ["Ga", "4i", 0.3348, 0, 0.3015]], "relaxed_in": "r²SCAN", "starting_structure": "a calculated one from the Alexandria database"}, "ground_state": {"method": "r²SCAN", "program": "dft", "energy_above_hull_meV_per_atom": 17, "magnetic_order": "none"}, "notes_on_the_results": {"notes": ["The free electrons' plasma energy is 3.92 eV (4.8 along c, 3.8 perpendicular to the bc plane and 3.0 along b). The plasmon is given for light polarised in the direction in which the crystal conducts best. That polarisation's ε₁ first rises through zero at 1.62 eV, but with an ε₂ of 18 that is too damped to count as a plasmon. The lowest zero that is sharp, or has little loss, is the plasmon at 16.06 eV.", "For light polarised in the direction in which the crystal conducts best, the ε₂ of the transitions between bands is already over 1 at 0.3 eV, the lowest energy that is looked at, so no onset is given. A clear window, in which it stays under 1 just above the plasmon, is looked for only where the plasmon lies under 5 eV.", "At 633 nm, depending on the polarisation, the reflectance runs from 44 to 50%, a contrast of 5 points by the unrounded values.", "The absorption of a small sphere of it in water has no strong, clear peak between 0.5 and 5 eV, but rises to 35 μm² per μm³ by 5 eV. The sphere's plasmon needs ε₁ near −3.5 and a small ε₂.", "From 0.71 eV to 1.63 eV, ε₁ is negative for one polarisation and positive for another, and that is the widest of several such stretches. But to count as hyperbolic it has to be larger in size than ε₂ in both, and no such range is 0.05 eV wide. Within that stretch it comes nearest at 1.22 eV, where ε is −6.8 + 25i at 24° from c and 6.2 + 23i at 64° from a."]}, "run_times": {"this_property": ["r²SCAN single point with independent-particle optics (6 atoms, 648 k-points, 324-point k-mesh for the optics, 93 bands, k·p interpolation between the k-points): 2.2 min on 4 vCPUs (Intel Xeon)."]}}